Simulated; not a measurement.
{"formula": "YCoNi", "space_group": "Imma", "property": "relaxed structure and formation energy", "method": {"name": "r²SCAN", "program": "dft", "known_error": "On magnetic metals in our tests, it missed measured formation enthalpies by 0.08 eV per atom and volumes by 2% on average. Its competing phases and elements may have used any of our builds. Put on one zero, their energies agreed within 0.13 meV per atom in nine of ten, but about one magnetic run in fifty ended in another state."}, "notes": ["A learned potential took the relaxation's first steps, and DFT finished it. No distortion of lower symmetry was looked for, except any that an order of spins or orbitals brings, so the crystal may be unstable against one.", "The hull is built from a list of measured and predicted phases of these elements, in the same method. Most of those were relaxed by a learned potential and then loosely by DFT, which in a few left the potential's cell as it was.", "In our tests the cohesive energies of 22 transition metals missed by 0.4 eV per atom on average, and a compound carries its elements' errors in proportion.", "The states at the Fermi level are averaged over about 0.1 eV.", "The formation energy is relative to hcp Y (ferromagnetic in r²SCAN, unlike the real metal; the moments lower that metal by about 40 meV per Y atom), ferromagnetic fcc Co (lower in r²SCAN than its usual form) and ferromagnetic fcc Ni.", "Our list of phases has no other structure of this formula, so none was compared.", "The relaxed crystal is itself among the listed phases, one from the Materials Project.", "r²SCAN puts the magnetic metals Cr, Fe and Co too low in energy beside many of their compounds, so one that has been made can seem unstable, most of all where that element is among its competing phases. In our tests, the formation energies of CoSb, Co₂P, Zr₂Co, HfCo₂, FeGe, FeSi and Cr₃Si lay about 0.1 to 0.2 eV per atom above measured ones, but those of Pt's alloys with Cr or Fe (CrPt₃, FePt, FePt₃ and Fe₃Pt) lay about as far below.", "r²SCAN can give a metal moments that are too large, or that the real one lacks, and can choose the wrong order."], "caution": "Some of these results are doubtful; see the notes after them.", "values": {"formation_energy_eV_per_atom": -0.206, "energy_above_hull_meV_per_atom": 60, "cohesive_energy_eV_per_atom": 4.71, "band_gap_eV": 0.0, "states_at_fermi_level_per_eV_per_atom": 0.71, "unenhanced_sommerfeld_coefficient_mJ_per_K2_per_mol_of_atoms": 1.68, "density_g_per_cm3": 7.46, "volume_Å3_per_atom": 15.33, "magnetic_order": "antiferromagnetic", "kind_of_order_is_decided_in_this_method": true, "net_moment_μB_per_formula_unit": 0.0, "dimensions_of_bonding": 3, "is_polar": false, "nearest_neighbours_Å": {"Co–Co": 2.44, "Co–Ni": 2.55, "Y–Ni": 2.89}, "neighbours": {"Y": "6 Ni (4 at 2.89 and 2 at 3.07 Å), 6 Co (2 at 2.98 and 4 at 3.00 Å) and 4 Y (2 at 3.10 and 2 at 3.12 Å)", "Co": "2 Co at 2.44 Å, 4 Ni at 2.55 Å and 6 Y (2 at 2.98 and 4 at 3.00 Å) [icosahedron]", "Ni": "4 Co at 2.55 Å, 2 Ni at 2.57 Å and 6 Y (4 at 2.89 and 2 at 3.07 Å) [icosahedron]"}, "lowest_mixture_of_other_formulas": [{"formula": "Y3Co8", "space_group": "Im-3m", "share_of_atoms": 0.458, "formation_energy_eV_per_atom": -0.14, "structure_is_by_analogy": true}, {"formula": "Y15Ni32", "space_group": "F-43m", "share_of_atoms": 0.346, "formation_energy_eV_per_atom": -0.371, "structure_is_from": "the Materials Project"}, {"formula": "YNi", "space_group": "Pnma", "share_of_atoms": 0.196, "formation_energy_eV_per_atom": -0.374, "structure_is_from": "the Materials Project"}], "energy_above_that_mixture_meV_per_atom": 60}, "structure": {"cell": {"a": 4.876, "b": 5.143, "c": 7.337}, "sites": [["Y", "4e", 0, 0.25, 0.6199], ["Co", "4c", 0.25, 0.25, 0.25], ["Ni", "4a", 0, 0, 0]], "relaxed_in": "r²SCAN", "before_relaxation": {"source": "a calculated one from the Materials Project", "space_group": "Imma", "cell": {"a": 5.028, "b": 5.058, "c": 7.188}, "sites": [["Y", "4e", 0, 0.25, 0.624], ["Co", "4c", 0.25, 0.25, 0.25], ["Ni", "4a", 0, 0, 0]]}}, "notes_on_the_results": {"notes": ["In its magnetic order, a distortion strains the crystal by up to 1.1% and shifts atoms by up to 0.02 Å, which is averaged out in the structure that is given."]}, "run_times": {"relaxation_and_ground_state": ["r²SCAN single point, 6 runs: from 6 s (6 atoms, 5×5×5 k-mesh, spin-polarised) to 2.9 min (24 atoms, 128 k-points, spin-polarised, light settings) on 4 vCPUs, summing to 5.5 min.", "r²SCAN single point, 6 runs (12 atoms, spin-polarised): from 10 s to 26 s (both of those: 256 k-points, light settings) on 16 vCPUs, summing to 1.9 min.", "r²SCAN single point (24 atoms, 128 k-points, spin-polarised, light settings): 4 s on one H100 GPU.", "r²SCAN relaxation (6 atoms, 432 k-points, spin-polarised, 5 steps): 23 s on 4 vCPUs (Intel Xeon 6975P-C).", "r²SCAN relaxation (12 atoms, 240 k-points, spin-polarised, 7 steps): 5 s on one H100 GPU.", "r²SCAN single point, 2 runs (spin-polarised, light settings): 70 s (12 atoms, 256 k-points) and 6.4 min (6 atoms, 8×8×8 k-mesh) on 4 vCPUs (Intel Xeon).", "r²SCAN single point (12 atoms, 256 k-points, spin-polarised, light settings): 10 s on 16 vCPUs (AMD EPYC).", "r²SCAN relaxation (12 atoms, 240 k-points, spin-polarised, 14 steps): 11 min on 16 vCPUs (Intel Xeon).", "r²SCAN single point with band energies (12 atoms, 500 k-points, bands at 339 k-points, spin-polarised): 2.0 min on 16 vCPUs (Intel Xeon).", "Together these used 5.0 vCPU-hours and 9 s of an H100."]}}